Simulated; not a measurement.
{"formula": "CsKSnTe2Se", "space_group": "P-1", "property": "Mössbauer parameters", "of": {"nucleus": "119Sn"}, "method": {"name": "r²SCAN+rVV10", "program": "dft", "known_error": "In our tests its isomer shifts missed 27 measured ones by 0.12 mm/s on average, and its splittings were typically a quarter off, and too large for tin(II)."}, "notes": ["The parameters are for atoms at rest. Velocities are for the γ ray of 23.87 keV. The splitting has the sign of eQVzz, for the excited level's tabulated quadrupole moment Q of −132 mb (Stone, IAEA, INDC(NDS)-0833, 2021).", "The isomer shift is against CaSnO₃ or SnO₂, from the density at the nucleus by a straight line that is fitted to the measured shifts of 27 sites. How well it ranks similar crystals hasn't been tested.", "Spin–orbit coupling is left out, which can move the gradients at and beside Sn and Te. In our tests it moved some heavy elements' by next to nothing, and Bi's in Bi₂Se₃ by over half.", "Where the asymmetry is near 1, the signs and Vzz's axis say little.", "The remaining notes are on the crystal's structure and ground state.", "The gap in r²SCAN+rVV10 is typically 20 to 30% too narrow, by our tests."], "values": {"sites": {"Sn": {"isomer_shift_mm_per_s": 1.7, "quadrupole_splitting_mm_per_s": -1.09, "Vzz_1e21_V_per_m2": 11.9, "asymmetry": 0.81, "Vzz_axis": "at 82° to its shortest bond (to Se)"}}}, "structure": {"cell": {"a": 7.404, "b": 8.021, "c": 9.32, "alpha": 76.67, "beta": 75.02, "gamma": 65.46}, "sites": [["Cs", "2i", 0.1723, 0.4719, 0.1634], ["K", "2i", 0.3902, 0.7714, 0.4058], ["Sn", "2i", 0.1514, 0.9313, 0.801], ["Te", "2i", 0.1504, 0.191, 0.5585], ["Te", "2i", 0.2487, 0.007, 0.0502], ["Se", "2i", 0.3314, 0.5999, 0.7661]], "relaxed_in": "r²SCAN+rVV10", "starting_structure": "a calculated one from the Open Quantum Materials Database"}, "ground_state": {"method": "r²SCAN+rVV10", "program": "dft", "energy_above_hull_meV_per_atom": 19, "magnetic_order": "none"}, "notes_on_the_results": {"notes": ["By Löwdin's projections, Sn's valence shell holds 1.31 s and 2.23 p electrons, of which the p orbital along the axis of Vzz holds 0.72 electrons, and the two across it 0.75 each on average. These counts move charge from anions to cations, so they compare only between sites with like neighbours, and to about 0.03 electron. In our tests an imbalance of under 0.2 electron followed the gradient poorly. In a few test crystals an s electron was worth about +3.6 mm/s of shift, and a p electron −0.4."]}, "run_times": {"this_property": ["r²SCAN+rVV10 single point with electric field gradients (12 atoms, 90 k-points): 17 s on 16 vCPUs (Intel Xeon).", "r²SCAN+rVV10 single point (12 atoms, 90 k-points): 25 s on 16 vCPUs (Intel Xeon).", "Together these used 11 vCPU-minutes."]}}